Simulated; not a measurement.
{"formula": "Ba2PbB6O12", "space_group": "R-3c", "property": "spin–orbit splittings at the band edges", "method": {"name": "r²SCAN with spin–orbit coupling", "program": "dft", "known_error": "In our tests on 11 semiconductors with no atom heavier than tellurium, r²SCAN's split-off energies were typically 5% under the measured ones (in Carrier and Wei, arXiv:cond-mat/0403409), while its gaps are usually too narrow, and its spin splittings have had only one test against measurement (Sakano et al., arXiv:1205.3005)."}, "notes": ["The bands, and so the gap, were made self-consistent with spin–orbit coupling, with no atom moved.", "The crystal has an inversion, which with time reversal keeps every level twofold, so no band's spins are split.", "Coordinates of k are in the reciprocal axes of the conventional cell.", "The remaining notes are on the crystal's structure and ground state.", "The gap in r²SCAN is typically 20 to 30% too narrow, by our tests.", "With spin–orbit coupling a gap in r²SCAN is usually too narrow, so it needn't be nearer the real one than the gap without."], "values": {"r²SCAN_gap_without_the_coupling_eV": 4.6, "r²SCAN_gap_with_the_coupling_eV": 4.19, "valence_top_at": "Γ", "conduction_bottom_at": "zone-boundary point k = (0, 0.5, 1)", "valence_spin_splitting_meV": 0, "valence_spin_splitting_coefficient_α_eV_Å": 0, "conduction_spin_splitting_meV": 0, "conduction_spin_splitting_coefficient_α_eV_Å": 0}, "structure": {"cell": {"a": 7.225, "c": 37.337}, "sites": [["Ba", "12c", 0, 0, 0.1484], ["Pb", "6a", 0, 0, 0.25], ["B", "36f", 0.0389, 0.2134, 0.4599], ["O", "36f", 0.0067, 0.2638, 0.7961], ["O", "36f", 0.0372, 0.2069, 0.5413]], "relaxed_in": "r²SCAN", "starting_structure": "a calculated one from the Materials Project"}, "ground_state": {"method": "r²SCAN", "program": "dft", "energy_above_hull_meV_per_atom": 9, "magnetic_order": "none"}, "notes_on_the_results": {"notes": ["Without the coupling, neither edge is a threefold level that lies clear of the other bands, so no split-off energy is given."]}, "run_times": {"this_property": ["r²SCAN+SOC single point with band energies (42 atoms, 25 k-points, with a search for the band edges over many further k-points): 33 s on 16 vCPUs (AMD EPYC)."]}}